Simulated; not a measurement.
{"formula": "Ba3MgRuIrO9", "space_group": "P-3m1", "property": "refractive index and optical absorption", "method": {"name": "r²SCAN by independent particles, moved to HSE06's gap, without excitons, local fields, phonons or spin–orbit coupling", "program": "The DFT code (and the DFT code for the ground state's spin–orbit coupling)", "known_error": "In our test on PbTe, whose gap spin–orbit coupling nearly closes, this method falsely made it a solar cell of 28% efficiency."}, "notes": ["Spin–orbit coupling, which is left out, may change the gap and this spectrum.", "The onsets share the error of HSE06's gap. In our one test on a magnet of a 4d or 5d metal HSE06's gap was about 2 eV wider than the measured one, and in 44 magnetic insulators of 3d metals it missed by 0.7 eV on average.", "The remaining notes are on the crystal's structure and ground state.", "With spin–orbit coupling a gap in r²SCAN is usually too narrow, so it needn't be nearer the real one than the gap without.", "The magnetic orders were compared without spin–orbit coupling, which is strong on Ru and Ir, and can change which is lowest.", "r²SCAN can choose the wrong magnetic order, or give one to a crystal that really has none."], "caution": "Some of these results are doubtful; see the notes after them.", "structure": {"cell": {"a": 5.773, "c": 14.212}, "sites": [["Ba", "2c", 0, 0, 0.2488], ["Ba", "2d", "1/3", "2/3", 0.0883], ["Ba", "2d", "1/3", "2/3", 0.41], ["Mg", "1a", 0, 0, 0], ["Mg", "1b", 0, 0, 0.5], ["Ru", "2d", "1/3", "2/3", 0.6531], ["Ir", "2d", "1/3", "2/3", 0.8448], ["O", "6i", 0.1717, 0.8283, 0.583], ["O", "6i", 0.1709, 0.8291, 0.9181], ["O", "6i", 0.484, 0.516, 0.7498]], "relaxed_in": "r²SCAN", "starting_structure": "a calculated one from the Materials Project"}, "values": {"refractive_index_at_long_wavelengths": 2.82, "electronic_permittivity": 8.09, "refractive_index_at_589_nm": 1.58, "refractive_index_at_589_nm_by_polarisation": {"across c": 1.34, "along c": 2.22}, "birefringence_at_long_wavelengths": 0.935, "birefringence_at_589_nm": 1.577, "abbe_number": null, "onset_of_direct_absorption_at_1_per_μm_eV": 1.44, "onset_above_band_gap_eV": 0.12, "onset_of_direct_absorption_at_10_per_μm_eV": 1.5, "direct_absorption_at_589_nm_per_μm": 8.6, "efficiency_of_an_ideal_solar_cell_0.5_μm_thick_by_direct_absorption_percent": 30.7}, "ground_state": {"method": "r²SCAN", "program": "The DFT code, and the DFT code for spin–orbit coupling, in r²SCAN's locally collinear form", "energy_above_hull_meV_per_atom": 3, "magnetic_order": "antiferromagnetic"}, "notes_on_the_results": {"notes": ["Spin–orbit coupling takes much of r²SCAN's gap, so this spectrum, which lacks it, may be far from the real one.", "Every transition is moved up by 1.16 eV, which makes the least direct gap 1.33 eV, as in HSE06. That is also its band gap.", "The transition across r²SCAN's least direct gap is forbidden or nearly so: its Kane energy 2|p|²/m is under 0.01 eV. No transition at that point up to 3.0 eV higher has a mean Kane energy of 1 eV.", "Some polarisation reaches 1 per μm at 1.40 eV, and at 1.66 eV all of them do, a spread of 0.26 eV. By axis, it is first reached at 1.44 eV across c and 1.40 eV along c.", "Up to 8 eV, the mean ε₂, smoothed by 0.1 eV, has 6 peaks, of which the lowest in energy and the most prominent are 22 at 1.6 eV, 4.3 at 2.5 eV, 3.5 at 4.2 eV and 5.6 at 7.5 eV.", "Light of 589 nm lies above the direct gap, so the index there is the real part of a complex one, which we haven't tested and which can change fast with the wavelength. The mean index doesn't rise from 656 nm to 486, where it is 1.95 and 1.81, so it has no Abbe number.", "The mean indices, the absorption, its onsets and the efficiency are from n and k averaged over the three principal polarisations, whose permittivities are the eigenvalues of the complex tensor. The electronic permittivity is the mean of those eigenvalues in the static limit, and so needn't be the mean index squared. At 589 nm the three polarisations have indices of 0.91, 1.33 and 2.48, and coefficients 4πk/λ of 15, 2.7 and 8.5 per μm. The calculated state has less symmetry than the space group, so the principal polarisations aren't those that the space group singles out, and this spectrum is that of one domain. A figure across c is from ε averaged over that plane. The onsets that are given for single polarisations are for linear ones, which needn't be these. Where the polarisations differ much, a real film or powder can be far from their mean, depending on its grains' size and orientation.", "Sunlight (AM1.5G) offers 35.3 mA/cm² above the band gap of 1.33 eV, of which a film 500 nm thick on a mirror, with no reflection at its front, absorbs 32.3. With only the radiative loss of a perfect absorber with that gap, a film's efficiency would be 30.7%. That is as uncertain as the absorption near the edge.", "The shift exceeds the gap that it corrects, so the strength of the absorption near the edge is uncertain. Where that absorption is strong, the index is uncertain too, even at long wavelengths. In a magnet one shift for all transitions is crude, and those within an ion's own shell, which colour many such crystals, are missing. Its magnetic order, with its orbitals, has less symmetry than the given structure, and so adds to any difference between polarisations. Domains, or warmth, would average that part out. If p, d or f levels of Ir form a band edge, spin–orbit coupling mixes them, which can brighten a weak or forbidden transition, though not one that parity forbids, and can shrink the spread between polarisations.", "The order of its spins splits polarisations that the given structure makes alike, so the spread of the onsets is unsure, and the birefringence may owe something to that order.", "HSE06 can hold up moments and open a false gap in a compound of a 4d or 5d metal that is really a metal, as many ruthenates and molybdates are.", "The remaining notes are on the crystal's structure and ground state.", "In its magnetic order, a distortion strains the crystal by up to 0.4% and shifts atoms by up to 0.02 Å, which is averaged out in the structure that is given.", "Without a U, the gap in r²SCAN of a compound with moments on an open d shell can be several times too narrow.", "The two runs' gaps are none with the coupling and 0.18 eV without it, where one under 0.05 eV counts as none. With the coupling, single spins ended up to 23° from their starting order and axis, so its changes include that. The spins' common axis was held where it started, and another may be lower in energy.", "With spin–orbit coupling, Ir's spin density can point many ways within each atom, and r²SCAN has no unique form for that. The run with it takes the locally collinear form, which follows the spin's direction at each point. The gap and Ir's spin can depend strongly on that choice, and on the code. The projected form, which is the DFT code's default and takes only the spin along one axis, tends to give narrower gaps, and the multicollinear form wider ones. None is known to be the most accurate."]}, "run_times": {"this_property": ["HSE06 single point with band energies (60 atoms, 6 k-points, bands at 5 k-points, spin-polarised): 2.2 min on 32 vCPUs (AMD EPYC).", "PBEsol+U single point, 7 runs (60 atoms, 6 k-points, spin-polarised): 35 to 63 s each on 4 vCPUs (AMD EPYC), summing to 6.2 min.", "PBEsol+U search for the lowest filling of the orbitals (60 atoms, 6 k-points, spin-polarised, light settings): 15 min on 16 vCPUs (AMD EPYC).", "HSE06 single point with band energies (60 atoms, 6 k-points, bands at 5 k-points, spin-polarised): 18 min on 32 vCPUs (AMD EPYC).", "r²SCAN single point with independent-particle optics, 2 runs (60 atoms, 64 k-points, spin-polarised): 4.8 min (1 k-point for the optics, 168 empty bands) and 2.3 h (276 empty bands, k·p interpolation between the k-points) on 16 vCPUs (AMD EPYC).", "Together these used 54 vCPU-hours."]}}